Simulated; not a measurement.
{"material": "amorphous Al₃₉Si₃₁Hf₂₁Zr₉ oxynitride with 44% N", "nominal_atomic_percent": {"Al": 15.73, "Hf": 8.47, "N": 26.25, "O": 33.41, "Si": 12.5, "Zr": 3.63}, "how_its_cells_were_made": "The learned potential PET-MAD-S 1.6 cooled 6 melts of about 99 atoms (starting temperature 3900 to 4400 K) at 85 to 97 K/ps, with its pressure corrected to DFT's, to 45% of their starting temperature, and then to 300 K in a few ps. VASP, in r²SCAN+rVV10 without spin, then relaxed each glass's atoms and volume at 0 K. Springs kept the hot anions from pairing. So fast a quench leaves more disorder than a real glass has, and the composition may really crystallise or unmix.", "cell": "Number 1 of 6. One cell's values scatter about the glass's.", "atoms_in_the_cell": {"Al": 16, "Hf": 8, "N": 26, "O": 33, "Si": 12, "Zr": 4}, "structure": {"method": "A learned potential's quench, last relaxed in r²SCAN+rVV10 by our DFT code.", "cubic_cell_side_angstrom": 10.54, "positions_angstrom": {"Al": [[10.13, 8.66, 1.85], [4.15, 3.92, 5.06], [0.81, 10.14, 10.23], [7.69, 0.79, 6.58], [8.33, 7.59, 3.85], [0.51, 1.75, 1.28], [2.44, 2.23, 3.18], [7.17, 9.08, 1.52], [6.63, 4.7, 3.05], [3.14, 9.68, 4.17], [3.11, 10.36, 1.68], [8.67, 3.49, 6.45], [8.66, 6.31, 0.85], [5.12, 9.98, 8.09], [6.65, 4.05, 10.54], [8.99, 1.74, 9.31]], "Hf": [[7.7, 9.09, 8.61], [5.19, 2.34, 7.42], [4.06, 7.0, 2.29], [5.38, 1.6, 3.66], [3.55, 4.0, 1.25], [5.92, 6.58, 5.37], [0.45, 5.52, 6.9], [1.86, 6.45, 10.48]], "N": [[9.65, 2.51, 2.31], [2.36, 5.75, 1.88], [0.57, 7.5, 2.97], [3.54, 7.49, 10.5], [8.56, 6.97, 9.53], [3.18, 4.94, 9.84], [9.73, 8.8, 7.93], [10.52, 3.78, 5.88], [8.43, 7.8, 1.99], [3.48, 0.72, 3.25], [5.48, 8.45, 9.03], [4.12, 6.88, 4.32], [6.49, 5.23, 9.21], [1.43, 4.03, 7.96], [7.83, 2.51, 10.53], [4.39, 4.14, 7.63], [6.58, 9.8, 6.94], [1.21, 1.24, 7.08], [2.05, 2.71, 1.44], [7.77, 4.78, 1.4], [6.72, 0.63, 4.81], [4.38, 10.32, 0.38], [0.23, 8.44, 0.06], [6.84, 2.72, 2.69], [9.22, 0.57, 5.56], [1.43, 6.95, 5.74]], "O": [[6.87, 6.88, 7.22], [4.11, 6.75, 6.83], [0.98, 2.26, 4.09], [1.39, 0.08, 1.3], [10.39, 1.14, 10.22], [9.51, 10.14, 2.61], [3.13, 8.81, 2.61], [3.84, 3.35, 3.36], [7.17, 2.55, 6.9], [0.12, 4.84, 3.49], [5.78, 0.97, 8.88], [5.74, 4.65, 4.82], [2.02, 10.16, 9.0], [10.45, 5.85, 1.0], [7.43, 9.86, 10.47], [8.79, 5.18, 7.33], [8.68, 3.08, 4.61], [9.59, 2.72, 7.94], [2.76, 4.83, 5.49], [1.45, 9.4, 4.87], [6.65, 0.13, 2.23], [9.62, 8.11, 5.02], [5.18, 5.29, 2.08], [0.64, 6.55, 8.74], [8.39, 0.48, 8.26], [7.49, 6.04, 4.05], [5.18, 3.04, 0.33], [5.65, 8.13, 1.32], [4.61, 2.27, 5.5], [6.84, 8.37, 4.58], [3.85, 0.37, 7.32], [4.55, 9.46, 5.16], [3.12, 2.19, 8.85]], "Si": [[2.49, 0.85, 8.1], [10.1, 7.75, 9.17], [2.98, 3.84, 8.55], [3.06, 6.43, 5.56], [8.22, 3.11, 1.61], [4.73, 8.71, 10.54], [7.72, 5.99, 8.34], [10.3, 3.36, 4.13], [6.12, 9.68, 5.31], [0.67, 7.92, 4.58], [0.55, 2.79, 7.18], [0.74, 5.89, 2.45]], "Zr": [[0.02, 10.08, 6.45], [4.72, 6.24, 8.76], [8.5, 1.0, 3.6], [6.05, 1.08, 0.36]]}}, "density": {"method": "The volume that VASP's r²SCAN+rVV10 gave after the learned potential's quench.", "known_error": "It was 4% from the measured density (root mean square) in 45 oxide glasses and dense films.", "g_per_cm3": 4.9}, "thermal_conductivity": {"method": "Calculated by the harmonic theory of Allen and Feldman, in r²SCAN+rVV10 without spin, by our plane-wave PAW DFT code. That relaxed the cell's atoms again at its volume, to 0.003 eV/Å, and found its force constants by perturbation theory, at 500 eV and Γ. They were interpolated to 4×4×4 wavevectors, with the long-ranged forces of the Born charges. A mode's diffusivity sums its couplings to the others by the heat flux, and we gave that sum's delta function a Gaussian's standard deviation of 1.5 meV, which is four spacings of the lower half of the modes. The modes have Bose–Einstein statistics, and the structure is frozen at every temperature. Anharmonicity, the long free paths of sound waves, any electrons' heat and a film's interfaces are left out.", "known_error": "It usually reads low, and it failed its check on films. For about 55 bulk oxide glasses at room temperature, it gave a median 0.8 of the measured value, and 0.65 to 1.1 for eight in ten. About a quarter of those were measured as diffusivities, which we multiplied by our own heat capacities. For 19 oxide and nitride films the median was 0.8 too, but that range was 0.5 to 1.6, and it predicted the changes between one laboratory's films no better than assuming none. In–Zn and In–Ga–Zn oxides read 0.45 to 0.75, and no oxide of Hf or Zr could be checked. Other temperatures are nearly unchecked, and the cold values can be much lower still, as Si₃N₄'s was at 100 K.", "at_300_k_w_per_m_k": 0.902, "along_x_y_and_z_at_300_k_w_per_m_k": [0.895, 0.903, 0.907], "by_temperature_w_per_m_k": {"100 K": 0.377, "150 K": 0.566, "200 K": 0.712, "250 K": 0.82, "300 K": 0.902, "400 K": 1.01, "500 K": 1.07, "600 K": 1.11}}, "dielectric_response": {"method": "Perturbation theory in r²SCAN+rVV10 by our DFT code, on a shifted 2×2×2 mesh, with the ions' part from the harmonic modes at Γ. One soft mode can dominate that part in a cell.", "known_error": "These weren't themselves checked against measurements. In 356 oxide cells both constants were a median 2% above those of a method in VASP, whose static constant erred by about 25% against measured oxides. That one was 1.6 to 1.8 times too high for five of nine films with much La or Zr, and only 0.4 to 0.6 of the four highest measured constants, those of Nb₂O₅, SrTa₂O₆, LaLuO₃ and a bismuth borate.", "electronic_dielectric_constant": 4.09, "static_dielectric_constant": 12.8, "mean_born_charges_e": {"Al": 2.85, "Hf": 4.47, "N": -2.58, "O": -2.17, "Si": 3.24, "Zr": 4.6}}, "run_times": ["r²SCAN+rVV10 relaxation, perturbation theory with a field and Allen–Feldman sums in our DFT code (99 atoms): 535 s on 16 vCPUs (AMD EPYC)."]}